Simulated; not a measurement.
{"formula": "TlFeP3O9", "space_group": "P1", "property": "orbital make-up of the electronic states", "method": {"name": "r²SCAN+U (U = 2.5 eV on Fe), with Löwdin's projections of the states", "program": "our DFT code", "known_error": "In our tests on eleven compounds of Cr to Ni, VASP's U, which acts on other orbitals than our DFT code's, gave the d states 1 to 9 points more of the valence edge, in one made the lowest empty state another band's, and moved the d states' centre up by up to 0.4 eV and the anion's p down by up to 0.6 in the five where those were compared, while another choice of orbitals often changes a share by 10 to 60% of itself."}, "notes": ["Our DFT code projects the states on free atoms' orbitals, made orthogonal by Löwdin's method, and our own script averages over energy, so counts and shares are approximate.", "A shell's centre is the mean energy of the middle 80% of its filled states, over all its element's atoms, and its marks are the means around their 10% and 90% points. Its count includes its share of the bonds, so a formally empty shell has one too.", "Energies are from the valence-band top, and states are counted down to −12 eV, or −17 for Tl 6s. A shell may have gaps between its marks, so its centre is a mean and needn't be a level. Weight in a distant band can pull a mark far out, and the centre too.", "The U lowers the filled states of the shell that it acts on and raises the empty ones, so these figures depend on its size.", "The shares of the highest filled and the lowest empty state are means over any states that are degenerate with them. Those within 0.3 eV can differ, since a flatter band nearby can outweigh that state.", "The rest of the states lies in shells that aren't named, such as most elements' outer s, or in no orbital, as between the atoms. Most metals' empty p shells aren't projected on, so their neighbours' counts and shares take in part of that weight.", "These states are calculated without spin–orbit coupling, which would split Tl 6p.", "The remaining notes are on the crystal's structure and ground state.", "In our tests on oxides, the gap in r²SCAN with a U missed measured ones by 0.5 eV on average, and was about as often too wide as too narrow.", "With spin–orbit coupling a gap in r²SCAN+U is usually too narrow, so it needn't be nearer the real one than the gap without.", "r²SCAN+U can choose the wrong magnetic order, or give one to a crystal that really has none.", "With a U, an order of the d orbitals can distort a crystal far more than it really does."], "caution": "Some of these results are doubtful; see the notes after them.", "values": {"filled_shells": {"Tl 6s": {"electrons_per_atom": 2.0, "centre_eV": -3.9, "lower_mark_eV": -6.8, "upper_mark_eV": -2.4}, "Tl 6p": {"electrons_per_atom": 0.4, "centre_eV": -5.61, "lower_mark_eV": -8.4, "upper_mark_eV": -3.4}, "Fe 3d": {"electrons_per_atom": 6.1, "centre_eV": -3.25, "lower_mark_eV": -6.4, "upper_mark_eV": -0.3}, "P 3p": {"electrons_per_atom": 1.0, "centre_eV": -7.41, "lower_mark_eV": -10.8, "upper_mark_eV": -3.9}, "O 2p": {"electrons_per_atom": 4.8, "centre_eV": -5.2, "lower_mark_eV": -8.6, "upper_mark_eV": -2.9}}, "shares_within_0.3_eV_of_the_valence_band_top_percent": {"Fe 3d": 91, "O 2p": 7, "P 3p": 1, "the rest": 1}, "shares_within_0.3_eV_of_the_conduction_band_bottom_percent": {"Fe 3d": 71, "Tl 6p": 20, "O 2p": 2, "P 3p": 1, "the rest": 5}, "shares_of_the_highest_filled_state_percent": {"Fe 3d": 91, "O 2p": 7, "P 3p": 1, "the rest": 1}, "shares_of_the_lowest_empty_state_percent": {"Fe 3d": 71, "Tl 6p": 18, "O 2p": 3, "P 3p": 2, "the rest": 7}}, "structure": {"cell": {"a": 6.452, "b": 6.478, "c": 6.504, "alpha": 107.33, "beta": 107.38, "gamma": 107.54}, "sites": [["Tl", "1a", 0, 0, 0], ["Fe", "1a", 0.5084, 0.508, 0.5097], ["P", "1a", 0.4056, 0.9903, 0.5482], ["P", "1a", 0.5475, 0.4065, 0.9894], ["P", "1a", 0.9882, 0.5477, 0.4055], ["O", "1a", 0.1305, 0.7954, 0.3975], ["O", "1a", 0.1479, 0.426, 0.4481], ["O", "1a", 0.3959, 0.1338, 0.7928], ["O", "1a", 0.42, 0.4444, 0.1431], ["O", "1a", 0.4467, 0.1458, 0.4227], ["O", "1a", 0.5655, 0.8707, 0.6016], ["O", "1a", 0.6063, 0.5697, 0.8748], ["O", "1a", 0.7936, 0.3948, 0.1338], ["O", "1a", 0.8683, 0.5982, 0.5655]], "relaxed_in": "r²SCAN+U (U = 2.5 eV on Fe)", "starting_structure": "a guess, made by putting other elements into another crystal's structure, and relaxing or resizing it with learned potentials"}, "ground_state": {"method": "r²SCAN+U", "program": "our DFT code", "energy_above_hull_meV_per_atom": 0, "magnetic_order": "antiferromagnetic"}, "notes_on_the_results": {"notes": ["What a shell has below the lowest energy that is counted, as in the 2s bands of N, O and F, is left out, so its count can be short. That limit may run through a band here, so the marks and centres of P 3p may depend on it.", "The remaining notes are on the crystal's structure and ground state.", "The crystal's structure is within 0.1 Å of space group R3.", "The crystal's relaxation began in space group R3 with 14 atoms in the primitive cell, and didn't keep that symmetry.", "The electrons with a U may settle in several states, and this is the lowest that a search found in this cell."]}, "run_times": {"this_property": ["Our DFT code, r²SCAN+U single point with density of states (28 atoms, 48 k-points, 486-point k-mesh for the density of states, spin-polarised): 8.1 min on 16 vCPUs (Intel Xeon)."]}}